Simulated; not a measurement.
{"formula": "LaZnGa6", "space_group": "P4/mmm", "property": "Bader charges", "method": {"name": "r²SCAN, with Bader's analysis of the density", "program": "our DFT code", "known_error": "In our tests on over 100 crystals, our DFT code's and VASP's mean charges of an element differed by 0.01 e in the median, and by about 0.3 e at most, in perchlorates, where our DFT code's match a calculation with all the electrons."}, "notes": ["Sites are numbered by element in the order of the structure's list, and are given only where an element's atoms differ by 0.05 e or more.", "A Bader charge is not an oxidation state: in a salt it's usually smaller, and in an alloy it also counts how the atoms share the space.", "Our own script averages the atoms' charges, and gives any maximum of the density on a bond between two like atoms of a non-metal or metalloid to those atoms.", "Electrons between the atoms, as in an electride, count as an atom's unless the density has a maximum there."], "structure": {"cell": {"a": 4.556, "c": 7.491}, "sites": [["La", "1a", 0, 0, 0], ["Zn", "1b", 0, 0, 0.5], ["Ga", "2h", 0.5, 0.5, 0.1631], ["Ga", "4i", 0, 0.5, 0.3271]], "relaxed_in": "r²SCAN", "starting_structure": "a calculated one from the Alexandria database"}, "values": {"mean_charges_e": {"La": 1.49, "Zn": -0.14, "Ga": -0.22}, "charges_of_unlike_sites_e": {"Ga1": -0.36, "Ga2": -0.15}, "mean_basin_volumes_Å3": {"La": 23.4, "Zn": 15.6, "Ga": 19.4}}, "ground_state": {"method": "r²SCAN", "program": "our DFT code", "energy_above_hull_meV_per_atom": 0, "magnetic_order": "none"}, "run_times": {"this_property": ["Our DFT code, r²SCAN single point with Bader charges (8 atoms, 576 k-points): 28 s on 4 vCPUs (AMD EPYC)."]}}